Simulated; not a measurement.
{"formula": "GdPb3", "space_group": "Pm-3m", "property": "Mössbauer parameters", "of": {"nucleus": "155Gd"}, "method": {"name": "r²SCAN", "program": "dft", "known_error": "In our tests its isomer shifts missed 17 measured ones by 0.02 mm/s on average, of a range of 0.7."}, "notes": ["The parameters are for atoms at rest. Velocities are for the γ ray of 86.5 keV. The coupling is eQVzz, for the ground level's tabulated quadrupole moment Q of +1270 mb (Stone, IAEA, INDC(NDS)-0833, 2021).", "The isomer shift is against a source in SmPd₃, from the density at the nucleus by a straight line that is fitted to the measured shifts of 17 sites. Thirteen of those sites are in closely related silicides, and none is in an oxide. In our tests on three metals, Vzz was 0.4 to 1.6 times the measured one.", "Spin–orbit coupling is left out, which can move the gradients at and beside Gd and Pb. In our tests it moved some heavy elements' by next to nothing, and Bi's in Bi₂Se₃ by over half.", "The gradients are those of the magnetic state, whose order, uneven filling of the orbitals or slight distortion can give a site a gradient or an asymmetry that the structure's symmetry forbids.", "The remaining notes are on the crystal's structure and ground state.", "r²SCAN can choose the wrong magnetic order in a metal."], "structure": {"cell": {"a": 4.866}, "sites": [["Gd", "1a", 0, 0, 0], ["Pb", "3c", 0, 0.5, 0.5]], "relaxed_in": "r²SCAN", "starting_structure": "a measured one from the Crystallography Open Database"}, "values": {"sites": {"Gd": {"isomer_shift_mm_per_s": 0.62, "quadrupole_coupling_mm_per_s": null}}}, "ground_state": {"method": "r²SCAN", "program": "dft", "energy_above_hull_meV_per_atom": 3, "magnetic_order": "antiferromagnetic"}, "notes_on_the_results": {"notes": ["At Gd the calculation gives a quadrupole coupling eQVzz of +0.01 mm/s, from Vzz = +0.020 along ⟨100⟩ and η = 0 (a coarser mesh of k-points changes it by 0.02 mm/s), with Vzz in 10²¹ V/m². The mesh changes the quadrupole coupling by more than its size, so it isn't given as a value.", "No hyperfine field is given, since in our tests at Eu and Gd its contact part was 3 to 8 times the whole measured field.", "The structure's symmetry would allow no gradient at Gd, but the magnetic order, or a distortion too slight to be shown, breaks that symmetry."]}, "run_times": {"this_property": ["r²SCAN single point with electric field gradients, 2 runs (8 atoms, spin-polarised): 26 s (800 k-points) and 30 s (1,764 k-points) on 16 vCPUs (AMD EPYC)."]}}